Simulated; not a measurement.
{"formula": "Co2SbAs", "space_group": "Pmma", "property": "electric field gradients and quadrupole couplings", "method": {"name": "r²SCAN", "program": "dft", "known_error": "In our tests on 74 crystals, none a known magnet or with a U, 83 quadrupole couplings lay typically 10% from the measured ones, but small ones can be far off, and in four salts with nearly degenerate d orbitals Fe's Mössbauer splittings were mostly 1.6 to 3 times too large."}, "notes": ["The gradients are for atoms at rest. Vzz is the tensor's principal value of largest size. A coupling is the size of eQVzz/h, for the isotope's tabulated quadrupole moment Q (Stone, IAEA, INDC(NDS)-0833, 2021). A site's number counts its element's sites in the structure's order.", "Spin–orbit coupling is left out, which can move the gradients at and beside Sb. In our tests it moved some heavy elements' by next to nothing, and Bi's in Bi₂Se₃ by over half.", "The gradients are those of the magnetic state, whose order, uneven filling of the orbitals or slight distortion can give a site a gradient or an asymmetry that the structure's symmetry forbids. Where it makes a site's atoms differ, the largest is given. An NQR line leaves out the hyperfine field of that order, which would split it.", "The remaining notes are on the crystal's structure and ground state.", "r²SCAN puts the magnetic metals Cr, Fe and Co too low in energy beside many of their compounds, so one that has been made can seem unstable, most of all where that element is among its competing phases.", "r²SCAN can give a metal moments that are too large, or that the real one lacks, and can choose the wrong order."], "caution": "Some of these results are doubtful; see the notes after them.", "values": {"sites": {"Co1": {"Vzz_1e21_V_per_m2": -2.06, "asymmetry": 0.15, "isotope": "59Co", "quadrupole_coupling_size_MHz": 21.0, "highest_NQR_line_MHz": 4.48}, "Co2": {"Vzz_1e21_V_per_m2": 2.22, "asymmetry": 0.46, "isotope": "59Co", "quadrupole_coupling_size_MHz": 22.5, "highest_NQR_line_MHz": 4.73}, "Sb": {"Vzz_1e21_V_per_m2": 12.3, "asymmetry": 0.13, "isotope": "121Sb", "quadrupole_coupling_size_MHz": 161, "highest_NQR_line_MHz": 48.1}, "As": {"Vzz_1e21_V_per_m2": 5.73, "asymmetry": 0.02, "Vzz_axis": "along a", "isotope": "75As", "quadrupole_coupling_size_MHz": 43.1, "highest_NQR_line_MHz": 21.5}}}, "structure": {"cell": {"a": 5.076, "b": 3.748, "c": 6.452}, "sites": [["Co", "2a", 0, 0, 0], ["Co", "2d", 0, 0.5, 0.5], ["Sb", "2e", 0.25, 0, 0.3349], ["As", "2f", 0.25, 0.5, 0.8292]], "relaxed_in": "r²SCAN", "starting_structure": "a calculated one from the Open Quantum Materials Database"}, "ground_state": {"method": "r²SCAN", "program": "dft", "energy_above_hull_meV_per_atom": 126, "magnetic_order": "antiferromagnetic", "kind_of_order_is_decided_in_this_method": false}, "notes_on_the_results": {"notes": ["By Löwdin's projections, As's p orbital along the axis of Vzz holds 1.18 electrons, and the two across it 1.25 each on average. These counts move charge from anions to cations, so they compare only between sites with like neighbours, and to about 0.03 electron. In our tests an imbalance of under 0.2 electron followed the gradient poorly.", "At Co1, Co2 and Sb, a coarser mesh of k-points may change the gradient by up to a quarter, or by 0.04 × 10²¹ V/m² where it is small.", "The remaining notes are on the crystal's structure and ground state.", "Another structure of this formula, one from OQMD in space group Pmmn, lies 61 meV per atom below the crystal.", "The magnetic order is undecided, since the lowest states are too close to rank with confidence."]}, "run_times": {"this_property": ["r²SCAN single point with electric field gradients, 2 runs (16 atoms, spin-polarised): 36 s (360 k-points) and 76 s (864 k-points) on 16 vCPUs (Intel Xeon).", "r²SCAN single point (16 atoms, 384 k-points, spin-polarised): 59 s on 16 vCPUs (Intel Xeon).", "Together these used 46 vCPU-minutes."]}}